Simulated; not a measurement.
{"formula": "ZnS", "space_group": "P6_3mc", "property": "vacancy", "of": {"defect": "Zn vacancy", "site": ["Zn", "2b", "1/3", "2/3", 0.2499], "charge": 0}, "method": {"name": "r²SCAN supercell, relaxed in a fixed cell", "program": "dft", "known_error": "In 25 pure metals the vacancy's energy was 0.3 eV from the measured one on average and up to 1.1 eV off, and five vacancies other than O's in compounds with a gap were 0.2 to 1.1 eV too low; no alloy or metallic compound was checked, and of magnetic compounds only two oxides, whose O vacancies were 0.3 and 0.9 eV too high."}, "notes": ["It is in a supercell of 72 atoms that repeats every 11.4 Å.", "In the compound the chemical potential of Zn is at most its element's, and wherever it is lower, the vacancy costs less by as much.", "A hybrid might put the form with bonded anions lowest, since a functional without exact exchange favours holes that are spread out. HSE with 34.5% exact exchange and spin–orbit coupling puts the Te–Te pair of CdTe's Cd vacancy 0.52 eV under the tetrahedral form (Kavanagh et al., arXiv:2103.00984).", "This functional tends to spread holes that may really be localised, with a distortion and a deep level, and no starting structure was made to localise a single one.", "Only the neutral defect was calculated, though in a crystal with a gap a charged one may cost less.", "An element's sites are numbered in the order in which the structure lists them.", "The remaining notes are on the crystal's structure and ground state.", "The gap in r²SCAN is typically 20 to 30% too narrow, by our tests."], "caution": "Some of these results are doubtful; see the notes after them.", "values": {"formation_energy_with_its_atom_put_in_its_element_eV": 4.6, "the_same_with_no_atom_moved_eV": 4.7, "element_as": "hcp Zn (space group P6_3/mmc)", "change_of_net_moment_muB": null}, "structure": {"cell": {"a": 3.809, "c": 12.466}, "sites": [["Zn", "2a", 0, 0, 0], ["Zn", "2b", "1/3", "2/3", 0.2499], ["S", "2a", 0, 0, 0.1871], ["S", "2b", "1/3", "2/3", 0.4375]], "relaxed_in": "r²SCAN", "starting_structure": "a measured one from the Crystallography Open Database"}, "ground_state": {"method": "r²SCAN", "program": "dft", "energy_above_hull_meV_per_atom": 0, "magnetic_order": "none"}, "notes_on_the_results": {"notes": ["Of the sites that DFT relaxed, the cheapest is Zn2.", "Relaxing moves the nearest atoms: 4 S by 0.04 Å inwards on average.", "It has a moment of 1.36 μB. This cell's electrons don't divide between the spins in whole numbers, as a lone defect's would, so its moment is unsure. The crystal's gap in r²SCAN is 2.74 eV, and the vacancy leaves 2.0 holes in the valence band or near it. Electrons or holes crowd the band of so small a cell, and an estimate of that, 0.03 eV, has been taken off the energy.", "A learned potential (PET-OMat) gave DFT its first guesses, and found no other low minimum by pushing the atoms around this vacancy. Four further starting structures for DFT had a new bond between two of the vacancy's anions. Those gave no clearly lower form. Also relaxed: Zn1 from its first guess, at the same energy (its largest move is S's 0.08 Å); Zn1 from a starting structure with bonded anions, 0.27 eV higher (its largest move is S's 0.87 Å and its shortest new contact is S–S at 2.13 Å); Zn2 from a starting structure with bonded anions, 0.31 eV higher (its largest move is S's 0.85 Å and its shortest new contact is S–S at 2.13 Å); Zn2 from a starting structure with bonded anions, 0.43 eV higher."]}, "run_times": {"this_property": ["The learned potential PET-OMat, relaxations of a supercell with a vacancy (71 atoms, 2 defect positions): 35 s on 16 vCPUs (AMD EPYC).", "r²SCAN relaxation in a fixed cell, 9 runs (2×2×2 k-mesh): from 20 s (71 atoms, 5 steps) to 69 s (71 atoms, 6 steps) on 16 vCPUs, summing to 6.1 min.", "r²SCAN single point, 16 runs (71 atoms, spin-polarised): from 24 s to 2.0 min (both of those: 2×2×2 k-mesh) on 16 vCPUs, summing to 15 min.", "r²SCAN single point, 2 runs (8 atoms): 9 s (72 k-points) and 10 s (243 k-points) on 4 vCPUs (AMD EPYC).", "Together these used 5.8 vCPU-hours.", "Its runs, timed or not, include those on the perfect crystal, but not any shared ones behind its element's energy."]}}